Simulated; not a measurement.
{"material": "amorphous SiO₂/largely crystalline HfO₂ with an oxide layer of 75% Mg and 25% Pr", "family": "dipole layers between amorphous silica and largely crystalline hafnia", "design": {"dopant": "Mg", "codopant": "Pr", "share": 25}, "added_cations_1e14_per_cm2": {"Mg": 5.44, "Pr": 1.81}, "method": "Learned potentials made this structure. NEP89 quenched the two films, and PET-MAD relaxed them, and then, with every mass set to 25 u, melted the middle of the stack at 5000 K, held it at 3200 K for 4.5 ps, cooled it to 1400 K in 9 ps and then to 100 K, and relaxed it. r²SCAN in our DFT code at 500 eV (PAW, Γ point, dipole correction) then relaxed it for up to 12 steps, towards 0.12 eV/Å. Atoms tagged 0 stayed where the potentials put them, and those tagged 2 moved as one body. The undoped stacks' and crystalline oxides' values were calculated beforehand in our DFT code, with the same PAW files. A threshold shift is the vacuum step of a blank, which is the same stack with a layer of HfO₂, less this stack's. The learned potential is poor for open 4f shells, so it melted La in place of Pr, and only the DFT relaxation tells the two apart. There Pr is trivalent, with its 4f electrons held in the core, so their levels are left out of the gap.", "check_against_measurements": "This method missed its check: for six elements, differences between mean shifts were 0.32 V off, where 0.25 was allowed and predicting no change gives 0.44. That supports a large change's direction, and not its size. The other quantities are unchecked. No measured shift was compared for Pr.", "limits": "There is no silicon channel, gate metal or fixed charge, and the layer was put at the interface by hand. The potentials have no explicit long-range electrostatics. PET-MAD's energies favour large dipoles more than r²SCAN's do, so it probably exaggerates differences between layers. The slab's free faces can set its gap. The melt's height is fixed by an assumed volume for each oxide, which the added thickness mostly repeats.", "note": "This is one small glass. Its step scatters from glass to glass by 0.6 to 1.2 V, depending on the layer, so only the mean of many is a prediction. A state's shares are as our DFT code divides it among the atoms, and another division would give other shares.", "caution": "Some of these results are doubtful; see the notes after them.", "zero_of_the_shifts": "The blank only adds HfO₂ to HfO₂, which should shift nothing, yet its vacuum step lies 0.26 ± 0.05 V from that of the stack with no layer, for an unknown cause. So the zero of these shifts is unsure by about that much, and those from the blank were mostly more negative than the measured ones.", "threshold_shift_of_all_cells_V": {"mean": -0.412, "standard_error": 0.072, "cells": 128, "mean_from_the_stack_with_no_layer": -0.147}, "r2SCAN": {"vacuum_step_hafnia_less_silica_eV": -2.019, "slab_gap_eV": 3.317, "highest_filled_state_shares": {"Si": 0.03, "O": 0.96, "Hf": 0.0, "Mg": 0.02, "Pr": 0.0}, "lowest_empty_state_shares": {"Si": 0.02, "O": 0.52, "Hf": 0.42, "Mg": 0.03, "Pr": 0.02}, "threshold_shift_V": 0.241, "largest_force_left_eV_per_angstrom": 0.098, "dopants": {"Mg": {"effective_coordination_number": 4.08, "oxygen_bond_angstrom": 2.008, "share_of_its_oxygens_on_Si": 0.52, "share_of_its_oxygens_on_Hf": 0.56}, "Pr": {"effective_coordination_number": 5.68, "oxygen_bond_angstrom": 2.449, "share_of_its_oxygens_on_Si": 0.75, "share_of_its_oxygens_on_Hf": 0.58}}, "Si_O_Si_bridges": 39, "oxygens_on_one_Si": 18, "O_O_bonds": 0}, "structure_from_the_learned_potentials": {"cell_angstrom": [10.5, 10.5, 29.0], "elements": "Si O O Si O O O O O O O O O O Si O O O O Si O Si O Si O O O Si O O Si O Si Si O O O O O Si O O Si Si Si Si Si O O O O O O Si Si O O O Si Si Si Si O O O O O O Si Si O O O O O Hf O O Hf Hf O O O Hf Hf O Hf O Hf O O Hf O O O O O O O O O O Hf Hf O Hf O Hf Hf Hf O O Hf O O O O O O O O Hf O O O O O O Hf O O Hf O Hf Hf O Hf O Hf Hf Hf O O O O Mg O Mg O Mg O O O Mg Mg O Pr O Mg Pr O", "tags": "01100000110010110111111101010010011001101110101111100110110000110000011012222112121222122211122222122121112111112111221112112121122211112221212211111111111111111", "positions_angstrom": [[5.218, 5.362, 8.217], [1.595, 7.926, 12.947], [8.005, 3.792, 9.563], [4.324, 3.213, 6.328], [1.137, 1.319, 6.144], [6.629, 0.207, 6.347], [0.399, 10.289, 8.298], [4.559, 6.758, 7.658], [1.56, 1.606, 10.224], [1.81, 10.441, 12.189], [2.836, 3.386, 5.686], [2.194, 7.564, 6.874], [0.693, 8.745, 10.507], [7.838, 1.337, 8.464], [0.815, 2.62, 9.234], [7.23, 6.908, 10.753], [4.456, 1.588, 6.457], [8.763, 8.923, 9.63], [6.163, 4.995, 12.291], [1.897, 10.417, 16.35], [5.306, 5.355, 9.818], [4.608, 9.674, 9.578], [3.875, 0.03, 10.717], [7.53, 3.161, 14.517], [0.028, 6.51, 5.726], [7.548, 9.237, 11.932], [10.154, 7.907, 7.879], [0.875, 9.102, 12.121], [5.563, 3.87, 5.452], [4.366, 4.037, 7.751], [2.614, 2.508, 13.495], [4.326, 9.26, 6.506], [7.028, 4.199, 6.154], [9.421, 4.053, 8.895], [10.044, 9.498, 12.994], [3.38, 8.829, 8.87], [7.637, 2.713, 6.362], [5.933, 8.846, 9.943], [6.189, 2.606, 13.82], [1.472, 2.885, 6.423], [6.77, 7.188, 13.765], [9.47, 7.086, 14.349], [5.797, 6.194, 11.119], [0.607, 7.782, 6.556], [3.402, 4.965, 14.989], [0.201, 0.11, 6.677], [7.438, 8.535, 10.502], [7.417, 4.838, 14.691], [1.021, 2.334, 13.229], [8.908, 2.866, 13.749], [4.593, 6.989, 11.781], [1.792, 2.91, 8.014], [9.182, 0.542, 6.366], [6.274, 5.694, 13.805], [7.751, 2.116, 9.924], [9.522, 5.233, 7.775], [6.32, 2.065, 10.599], [2.955, 4.097, 13.665], [10.381, 8.952, 9.111], [7.81, 1.194, 6.862], [5.103, 0.162, 6.899], [3.623, 8.076, 7.445], [0.2, 3.966, 10.08], [9.005, 1.771, 10.883], [5.194, 0.178, 8.506], [0.514, 9.245, 5.842], [6.644, 5.122, 7.449], [0.252, 3.848, 5.95], [9.777, 5.136, 6.188], [2.65, 0.919, 11.221], [9.955, 2.595, 8.32], [8.309, 4.967, 5.466], [7.172, 9.826, 19.867], [5.481, 8.488, 21.723], [5.482, 5.769, 21.539], [1.984, 7.024, 23.12], [1.983, 5.77, 21.539], [1.868, 10.149, 17.995], [0.264, 3.521, 18.138], [5.479, 1.768, 23.112], [7.429, 7.029, 19.348], [3.729, 0.475, 23.477], [3.717, 4.964, 19.729], [7.23, 9.606, 22.009], [0.231, 4.361, 22.026], [1.978, 3.243, 21.73], [5.746, 5.855, 19.43], [7.227, 2.916, 23.546], [8.978, 1.768, 23.114], [8.98, 3.247, 21.733], [1.215, 1.296, 15.954], [3.642, 3.494, 18.182], [7.315, 4.505, 19.844], [7.23, 8.17, 23.542], [1.974, 0.52, 21.525], [8.985, 5.775, 21.545], [8.977, 0.521, 21.526], [1.983, 8.49, 21.722], [0.04, 7.119, 19.472], [0.228, 2.915, 23.548], [5.479, 0.518, 21.524], [5.628, 10.0, 17.718], [3.73, 4.358, 22.019], [8.9, 0.455, 19.414], [0.162, 4.502, 19.856], [5.449, 0.853, 19.381], [3.732, 8.172, 23.541], [1.747, 6.024, 19.439], [8.192, 8.615, 13.65], [7.24, 3.281, 18.01], [3.568, 3.971, 16.214], [9.43, 2.028, 18.279], [5.481, 7.022, 23.121], [7.529, 2.557, 16.038], [2.301, 7.633, 18.371], [8.93, 9.497, 17.935], [7.227, 0.474, 23.481], [3.734, 5.727, 23.493], [1.797, 4.867, 17.856], [8.913, 4.629, 17.472], [3.373, 2.184, 11.999], [3.732, 9.607, 22.005], [7.21, 1.832, 19.413], [10.351, 7.037, 16.827], [7.232, 5.727, 23.499], [2.5, 6.308, 14.905], [8.982, 8.493, 21.731], [0.137, 9.962, 19.853], [7.064, 8.538, 18.135], [5.481, 3.242, 21.727], [0.239, 5.728, 23.502], [1.977, 1.768, 23.113], [7.836, 10.161, 14.78], [3.773, 8.954, 18.017], [8.779, 6.221, 16.013], [5.12, 7.499, 18.359], [0.232, 9.609, 22.007], [0.226, 0.474, 23.482], [8.984, 7.025, 23.127], [0.325, 8.581, 18.112], [7.23, 4.361, 22.024], [3.846, 9.881, 19.778], [3.728, 2.916, 23.542], [0.236, 8.171, 23.541], [5.316, 2.122, 17.61], [3.251, 6.982, 13.1], [4.857, 5.596, 14.537], [10.006, 2.874, 12.043], [7.444, 7.476, 16.503], [2.223, 0.867, 19.599], [3.477, 1.586, 14.475], [1.84, 2.41, 18.438], [0.861, 9.235, 15.888], [5.451, 2.896, 12.002], [0.877, 7.493, 14.883], [3.941, 2.082, 19.712], [9.938, 0.854, 14.609], [3.46, 9.918, 16.157], [8.974, 5.834, 19.596], [5.394, 0.982, 15.525], [5.662, 4.582, 17.917]]}, "structure_after_r2SCAN": {"cell_angstrom": [10.5, 10.5, 29.0], "elements": "Si O O Si O O O O O O O O O O Si O O O O Si O Si O Si O O O Si O O Si O Si Si O O O O O Si O O Si Si Si Si Si O O O O O O Si Si O O O Si Si Si Si O O O O O O Si Si O O O O O Hf O O Hf Hf O O O Hf Hf O Hf O Hf O O Hf O O O O O O O O O O Hf Hf O Hf O Hf Hf Hf O O Hf O O O O O O O O Hf O O O O O O Hf O O Hf O Hf Hf O Hf O Hf Hf Hf O O O O Mg O Mg O Mg O O O Mg Mg O Pr O Mg Pr O", "tags": "01100000110010110111111101010010011001101110101111100110110000110000011012222112121222122211122222122121112111112111221112112121122211112221212211111111111111111", "positions_angstrom": [[5.218, 5.362, 8.217], [1.654, 7.966, 12.877], [8.035, 3.781, 9.59], [4.324, 3.213, 6.328], [1.137, 1.319, 6.144], [6.629, 0.207, 6.347], [0.399, 10.289, 8.298], [4.559, 6.758, 7.658], [1.59, 1.576, 10.177], [1.82, 10.506, 12.188], [2.836, 3.386, 5.686], [2.194, 7.564, 6.874], [0.723, 8.759, 10.486], [7.838, 1.337, 8.464], [0.812, 2.597, 9.221], [7.275, 6.918, 10.727], [4.456, 1.588, 6.457], [8.782, 8.934, 9.631], [6.2, 5.04, 12.27], [2.018, 10.555, 16.199], [5.336, 5.343, 9.813], [4.62, 9.659, 9.571], [3.9, -0.016, 10.74], [7.645, 3.253, 14.431], [0.028, 6.51, 5.726], [7.544, 9.275, 11.901], [10.154, 7.907, 7.879], [0.919, 9.144, 12.078], [5.563, 3.87, 5.452], [4.366, 4.037, 7.751], [2.72, 2.585, 13.384], [4.326, 9.26, 6.506], [7.028, 4.199, 6.154], [9.433, 4.046, 8.888], [10.08, 9.536, 12.933], [3.38, 8.829, 8.87], [7.637, 2.713, 6.362], [5.948, 8.823, 9.902], [6.287, 2.693, 13.774], [1.472, 2.885, 6.423], [6.824, 7.267, 13.686], [9.556, 7.121, 14.205], [5.838, 6.214, 11.086], [0.607, 7.782, 6.556], [3.498, 5.006, 14.889], [0.201, 0.11, 6.677], [7.449, 8.547, 10.482], [7.49, 4.922, 14.626], [1.116, 2.473, 13.14], [9.01, 2.982, 13.636], [4.638, 7.033, 11.721], [1.792, 2.91, 8.014], [9.182, 0.542, 6.366], [6.334, 5.777, 13.759], [7.819, 2.09, 9.937], [9.522, 5.233, 7.775], [6.412, 2.008, 10.654], [3.151, 4.164, 13.511], [10.381, 8.952, 9.111], [7.81, 1.194, 6.862], [5.103, 0.162, 6.899], [3.623, 8.076, 7.445], [0.225, 3.968, 10.061], [9.122, 1.767, 10.845], [5.194, 0.178, 8.506], [0.514, 9.245, 5.842], [6.644, 5.122, 7.449], [0.252, 3.848, 5.95], [9.777, 5.136, 6.188], [2.69, 0.929, 11.181], [9.956, 2.595, 8.3], [8.309, 4.967, 5.466], [7.34, 9.914, 19.709], [5.668, 8.594, 21.563], [5.669, 5.875, 21.379], [2.171, 7.13, 22.96], [2.17, 5.876, 21.379], [2.021, 10.25, 17.842], [0.464, 3.615, 17.956], [5.666, 1.874, 22.952], [7.631, 7.106, 19.13], [3.916, 0.581, 23.317], [3.904, 5.062, 19.573], [7.417, 9.712, 21.849], [0.418, 4.467, 21.866], [2.165, 3.349, 21.57], [5.93, 5.959, 19.26], [7.414, 3.022, 23.386], [9.164, 1.874, 22.955], [9.167, 3.353, 21.574], [1.246, 1.417, 15.876], [3.833, 3.57, 18.054], [7.498, 4.601, 19.696], [7.417, 8.276, 23.383], [2.161, 0.626, 21.366], [9.172, 5.88, 21.385], [9.164, 0.627, 21.366], [2.17, 8.596, 21.562], [0.228, 7.213, 19.318], [0.415, 3.021, 23.388], [5.666, 0.623, 21.365], [5.792, 10.101, 17.538], [3.917, 4.464, 21.859], [9.077, 0.547, 19.262], [0.363, 4.588, 19.691], [5.625, 0.944, 19.22], [3.919, 8.278, 23.381], [1.932, 6.116, 19.267], [8.241, 8.697, 13.615], [7.437, 3.374, 17.886], [3.696, 3.976, 16.077], [9.614, 2.151, 18.192], [5.668, 7.128, 22.962], [7.714, 2.624, 15.936], [2.477, 7.729, 18.205], [9.103, 9.602, 17.787], [7.414, 0.58, 23.322], [3.921, 5.833, 23.334], [1.968, 4.977, 17.681], [9.094, 4.722, 17.328], [3.434, 2.22, 11.887], [3.918, 9.713, 21.845], [7.384, 1.915, 19.266], [10.477, 7.156, 16.678], [7.418, 5.833, 23.339], [2.512, 6.284, 14.802], [9.168, 8.599, 21.571], [0.316, 10.056, 19.705], [7.23, 8.644, 17.97], [5.668, 3.348, 21.567], [0.426, 5.834, 23.342], [2.164, 1.874, 22.953], [7.891, 10.287, 14.696], [3.931, 9.062, 17.847], [8.906, 6.313, 15.885], [5.292, 7.618, 18.238], [0.419, 9.714, 21.847], [0.413, 0.58, 23.322], [9.17, 7.131, 22.967], [0.496, 8.679, 17.968], [7.417, 4.467, 21.864], [4.016, 9.976, 19.615], [3.915, 3.022, 23.383], [0.422, 8.277, 23.381], [5.479, 2.218, 17.477], [3.261, 6.949, 12.985], [4.926, 5.732, 14.517], [10.092, 3.01, 11.923], [7.606, 7.634, 16.305], [2.404, 0.958, 19.446], [3.556, 1.648, 14.362], [2.035, 2.509, 18.307], [1.011, 9.351, 15.724], [5.509, 2.939, 11.969], [0.958, 7.565, 14.783], [4.125, 2.178, 19.588], [10.054, 0.949, 14.407], [3.595, 10.062, 16.012], [9.171, 5.918, 19.433], [5.55, 1.05, 15.392], [5.861, 4.69, 17.752]]}, "notes_on_the_results": {"known_limit": "Where our DFT code holds a lanthanide's 4f shell in the core, it uses pslibrary's PAW files with an added f projector. That projector was set by agreement with VASP, so a repeat in VASP isn't wholly independent. "}, "run_times": ["melt and quench of 2 cells with the learned potential PET-MAD, 64 runs (161 atoms): 2,188 to 4,863 s each on 4 vCPUs (AMD EPYC, Intel Xeon).", "r²SCAN relaxation in our DFT code, 128 runs (161 atoms): 121 to 919 s each on 16 vCPUs (AMD EPYC, Intel Xeon).", "HSE06 single point in our DFT code, 4 runs (161 atoms): 596 to 662 s each on 16 vCPUs (AMD EPYC)."]}